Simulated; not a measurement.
{"formula": "Sr3B6O11F2", "space_group": "P2_1", "property": "point defect", "of": {"defect": "Yb on Sr's site", "site": ["Sr", "2a", 0.4536, 0.1555, 0.9474]}, "method": {"name": "r²SCAN supercell at one k-point, searched from several starting structures in PBEsol, corrected for its size, and set against HSE06's band edges", "program": "VASP 6.6.1, with our DFT code for the band edges and the permittivity, and pydefect 0.10.1 for the correction", "known_error": "Levels of a 4f shell weren't checked against measurement, but in r²SCAN Eu's lay 1.1 and 2.9 eV nearer the valence band, in two crystals, than an empirical model of spectra puts them; formation energies were 0.5 eV off for Schottky and Frenkel pairs, nearly all in halides, and a like calculation of neutral oxygen vacancies was 0.8 eV off."}, "notes": ["An electron that might trap itself beside it wasn't sought. Only the nearest neighbours are listed, so longer bonds may be left out.", "The remaining notes are on the crystal's structure and ground state.", "The gap in r²SCAN is typically 20 to 30% too narrow, by our tests."], "caution": "Some of these results are doubtful; see the notes after them.", "structure": {"cell": {"a": 6.386, "b": 8.251, "c": 9.391, "beta": 101.55}, "sites": [["Sr", "2a", 0.0192, 0, 0.2369], ["Sr", "2a", 0.4354, 0.6391, 0.4683], ["Sr", "2a", 0.4536, 0.1555, 0.9474], ["B", "2a", 0.0094, 0.3154, 0.4439], ["B", "2a", 0.0698, 0.6382, 0.1436], ["B", "2a", 0.1044, 0.8607, 0.9369], ["B", "2a", 0.1078, 0.0988, 0.6272], ["B", "2a", 0.27, 0.3782, 0.2101], ["B", "2a", 0.3289, 0.8543, 0.7334], ["O", "2a", 0.0135, 0.1935, 0.7277], ["O", "2a", 0.0518, 0.4772, 0.4487], ["O", "2a", 0.0779, 0.0367, 0.9571], ["O", "2a", 0.0881, 0.292, 0.1628], ["O", "2a", 0.136, 0.7843, 0.079], ["O", "2a", 0.1622, 0.2111, 0.5148], ["O", "2a", 0.1809, 0.7518, 0.6281], ["O", "2a", 0.2726, 0.5435, 0.2003], ["O", "2a", 0.2959, 0.8265, 0.8785], ["O", "2a", 0.3075, 0.0237, 0.692], ["O", "2a", 0.4518, 0.295, 0.2727], ["F", "2a", 0.3357, 0.4404, 0.9021], ["F", "2a", 0.3722, 0.9209, 0.3884]], "relaxed_in": "r²SCAN", "starting_structure": "a measured one from the Crystallography Open Database"}, "values": {"stable_charges": null, "transition_levels": null, "formation_energy_with_fermi_level_at_valence_band_top_eV": null, "formation_energy_with_fermi_level_in_mid_gap_eV": null}, "ground_state": {"method": "r²SCAN", "program": "our DFT code", "energy_above_hull_meV_per_atom": 0, "magnetic_order": "none"}, "notes_on_the_results": {"notes": ["Charges from +2 to −2 were calculated, in a supercell of 88 atoms whose images lie 10.2 Å apart. There, at one mean-value k-point, away from Γ, VASP relaxed 19 defect structures with PBEsol, and then, with r²SCAN, the best at each charge that the defect held. A relaxation stops, often at its first step in the second functional, once it is predicted to gain under 4 meV more in the first or 8 meV in the second, and that gain is counted. One that runs out of steps may have up to 50 meV left. The size correction (after Kumagai and Oba) uses a static permittivity of 7.3 to 8.6 by axis. Of three sites it is on the one that is lowest at a charge of 0, by 0.01 and 0.02 eV in PBEsol. Its other charges were started only there, and on another site its levels may differ.", "The band edges are HSE06's, by our DFT code, 7.2 eV apart. Aligned by the mean electrostatic potential, HSE06's valence-band top lies 0.88 eV below r²SCAN's, and its conduction-band bottom 0.27 eV above r²SCAN's, whose gap is 6.10 eV with the supercell's settings. Unless it is said below, a deep level stays put while those edges move, so its depth changes by that edge's shift.", "The defect's levels aren't settled, since at a charge of +2, +1, −1 and −2 a run didn't finish or didn't settle.", "The study goes on without counting those runs of the defect, so none of the numbers below is settled. That leaves no calculated state at a charge of +2 and +1, though one there may be stable. It may lie far lower, so any formation energy below may be far too high, and any charge beyond those that were calculated is a guess. As the Fermi level rises through the gap, the defect's charge goes from 0 to −1. (0/−1) lies 7.04 eV above the valence-band top and 0.20 eV below the conduction-band bottom.", "At a charge of 0, it has 2 F at 2.37 Å and 6 O at 2.44 to 2.92 Å, where Sr had 2 F at 2.48 Å and 6 O at 2.49 to 2.92 Å. At a charge of −1, with one unpaired electron and 43% of the atoms' spin on one Yb and two Sr, it has 2 F at 2.30 to 2.42 Å and 6 O at 2.44 to 3.00 Å, where Sr had 2 F at 2.48 Å and 6 O at 2.49 to 2.92 Å, and one F atom has moved 0.7 Å off its site.", "Formation energy, not settled: 0.43 eV with the Fermi level in mid-gap (0.43 eV at the valence-band top and 0.23 eV at the conduction-band bottom), under the conditions of growth that favour the defect most, with chemical potentials, counted from the elements at 0 K, of −2.61 eV for Yb and −2.93 eV for Sr, in equilibrium with solid SrF₂ from the Materials Project, solid SrB₄O₇ from the Materials Project, solid B₆O from the Materials Project and solid YbBO₃ (structure by analogy).", "At a charge of −1 the defect can capture a hole from the valence-band top, which frees 7.04 eV. Its luminescence isn't settled, since its levels aren't, so these numbers are only for information. The atoms then move, by 4.2 amu^½ Å in mass-weighted distance, and give 1.31 eV to phonons, so the emission peaks at 5.73 eV. Of that relaxation, 0.44 eV is the correction for the cell's size, mostly for the ions' polarisation beyond it. The motion and its forces are only those within the cell. By the forces that set off that motion, the phonons' mean energy is 38 meV, and so the Huang–Rhys factor is 35. That makes the band 0.52 eV wide at half its height in the cold, and 0.66 eV at 300 K. The two states' parabolas cross 6.3 eV up, which is the classical barrier to capture without light. Any error in HSE06's gap passes into these energies.", "At a charge of +2, +1, −1 and −2 at least one starting structure didn't settle, or rearranged the whole cell, and is left out. Where Yb has a partly filled d or f shell, its levels are less sure, since r²SCAN misplaces such a shell. Spin–orbit coupling is left out, though it is strong in the f shell of Yb. Not every starting structure settled in the search for a distortion that traps a hole at a charge of 0, so a lower state at a charge of +1 may have been missed.", "These further numbers aren't settled. At a charge of +1 the search for a trapped hole found one that is bound by 6.25 eV, but without the hole that structure didn't settle. The distortion that traps the hole costs 0.75 eV, so that its light would peak at 0.24 eV."]}, "run_times": {"this_property": ["Our DFT code, r²SCAN single point (44 atoms, 24 k-points): 37 s on 4 vCPUs (Intel Xeon 6975P-C).", "Our DFT code, HSE06 single point (44 atoms, 12 k-points): 64 s on 16 vCPUs (AMD EPYC).", "Our DFT code, r²SCAN single point with band energies (44 atoms, 36 k-points, bands at 4 k-points): 10 s on 16 vCPUs (AMD EPYC).", "Our DFT code, r²SCAN DFPT Γ-point phonons, permittivity and Born charges with their ground state (44 atoms, 24 k-points, further k-points of its own for the field's response): 3.6 min on 16 vCPUs (AMD EPYC).", "pydefect, finite-size charge corrections, 16 runs: 2 to 3 s each on 4 vCPUs, summing to 33 s.", "Its runs, timed or not, include those on the perfect crystal, and any on an element, but not those behind its hull of competing phases."]}}